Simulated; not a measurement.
{"formula": "Zn2GeSiAs4", "space_group": "I-42m", "property": "orbital make-up of the electronic states", "method": {"name": "r²SCAN, with Löwdin's projections of the states", "program": "our DFT code", "known_error": "In our tests on 61 crystals, our DFT code and VASP agreed within 0.05 eV on a centre and 1 point on a share nine times in ten, but another choice of orbitals often changes a share by 10 to 60% of itself, and typically moves a centre by 0.1 eV, or by 0.3 for an early metal's d and 0.7 for a metal's p."}, "notes": ["Our DFT code projects the states on free atoms' orbitals, made orthogonal by Löwdin's method, and our own script averages over energy, so counts and shares are approximate.", "A shell's centre is the mean energy of the middle 80% of its filled states, over all its element's atoms, and its marks are the means around their 10% and 90% points. Its count includes its share of the bonds, so a formally empty shell has one too.", "In our tests against measurement (in arXiv:1505.05245 and arXiv:2007.11150), r²SCAN put the d states of Zn and Cd 1.6 to 3.2 eV too high.", "Energies are from the valence-band top, and states are counted down to −17 eV. A shell may have gaps between its marks, so its centre is a mean and needn't be a level. Weight in a distant band can pull a mark far out, and the centre too.", "The shares of the highest filled and the lowest empty state are means over any states that are degenerate with them. Those within 0.3 eV can differ, since a flatter band nearby can outweigh that state.", "The rest of the states lies in shells that aren't named, such as most elements' outer s, or in no orbital, as between the atoms. Most metals' empty p shells aren't projected on, so their neighbours' counts and shares take in part of that weight."], "caution": "The crystal's structure or ground state is in some doubt; see the notes after the results.", "values": {"filled_shells": {"Zn 3d": {"electrons_per_atom": 10.0, "centre_eV": -7.18, "lower_mark_eV": -7.5, "upper_mark_eV": -6.8}, "Ge 4s": {"electrons_per_atom": 1.4, "centre_eV": -9.67, "lower_mark_eV": -13.1, "upper_mark_eV": -6.1}, "Ge 4p": {"electrons_per_atom": 2.4, "centre_eV": null, "lower_mark_eV": null, "upper_mark_eV": -2.3}, "Si 3p": {"electrons_per_atom": 2.4, "centre_eV": null, "lower_mark_eV": null, "upper_mark_eV": -2.5}, "As 4s": {"electrons_per_atom": 1.7, "centre_eV": -11.29, "lower_mark_eV": -13.0, "upper_mark_eV": -5.4}, "As 4p": {"electrons_per_atom": 4.0, "centre_eV": -3.29, "lower_mark_eV": -7.1, "upper_mark_eV": -1.0}}, "shares_within_0.3_eV_of_the_valence_band_top_percent": {"As 4p": 88, "Zn 3d": 3, "Ge 4p": 2, "Si 3p": 1, "As 4s": 1, "the rest": 5}, "shares_within_0.3_eV_of_the_conduction_band_bottom_percent": {"As 4p": 39, "Ge 4s": 21, "As 4s": 13, "Si 3p": 9, "Ge 4p": 3, "Zn 3d": 1, "the rest": 14}, "shares_of_the_highest_filled_state_percent": {"As 4p": 91, "Zn 3d": 4, "Ge 4p": 1, "the rest": 4}, "shares_of_the_lowest_empty_state_percent": {"As 4p": 37, "Ge 4s": 22, "As 4s": 14, "Si 3p": 8, "Ge 4p": 2, "the rest": 16}}, "structure": {"cell": {"a": 5.563, "c": 11.353}, "sites": [["Zn", "4d", 0, 0.5, 0.25], ["Ge", "2a", 0, 0, 0], ["Si", "2b", 0, 0, 0.5], ["As", "8i", 0.2434, 0.2434, 0.3743]], "relaxed_in": "r²SCAN", "starting_structure": "a calculated one from the Alexandria database"}, "ground_state": {"method": "r²SCAN", "program": "our DFT code", "energy_above_hull_meV_per_atom": 35, "magnetic_order": "none"}, "notes_on_the_results": {"notes": ["Part of Ge 4p lies far down, among the s bands, which pull its lower mark down to −11.7 eV, and can pull its centre too, which comes out at −4.92 eV, so neither is given as a value.", "Part of Si 3p lies far down, among the s bands, which pull its lower mark down to −11.8 eV, and can pull its centre too, which comes out at −5.34 eV, so neither is given as a value.", "The remaining notes are on the crystal's structure and ground state.", "In r²SCAN, a gap as narrow as this crystal's is often half the real one, or less."]}, "run_times": {"this_property": ["Our DFT code, r²SCAN single point with density of states (8 atoms, 7×7×7 k-mesh, 11×11×11 k-mesh for the density of states): 18 s on 16 vCPUs (AMD EPYC)."]}}